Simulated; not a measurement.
{"formula": "Ni2Pd", "space_group": "Fd-3m", "property": "Bader charges", "method": {"name": "r²SCAN, with Bader's analysis of the density", "program": "our DFT code", "known_error": "In our tests on over 100 crystals, our DFT code's and VASP's mean charges of an element differed by 0.01 e in the median, and by about 0.3 e at most, in perchlorates, where our DFT code's match a calculation with all the electrons."}, "notes": ["A Bader charge is not an oxidation state: in a salt it's usually smaller, and in an alloy it also counts how the atoms share the space.", "Our own script averages the atoms' charges, and gives any maximum of the density on a bond between two like atoms of a non-metal or metalloid to those atoms.", "Electrons between the atoms, as in an electride, count as an atom's unless the density has a maximum there.", "The remaining notes are on the crystal's structure and ground state.", "r²SCAN can give a metal moments that are too large, or that the real one lacks, and can choose the wrong order."], "caution": "The crystal's structure or ground state is in some doubt; see the notes after the results.", "values": {"mean_charges_e": {"Ni": 0.08, "Pd": -0.16}, "mean_basin_volumes_Å3": {"Ni": 10.5, "Pd": 15.3}}, "structure": {"origin_choice": 2, "cell": {"a": 6.624}, "sites": [["Ni", "16c", 0, 0, 0], ["Pd", "8b", 0.375, 0.375, 0.375]], "relaxed_in": "r²SCAN", "starting_structure": "a calculated one from the Alexandria database"}, "ground_state": {"method": "r²SCAN", "program": "our DFT code", "energy_above_hull_meV_per_atom": 81, "magnetic_order": "ferromagnetic"}, "notes_on_the_results": {"notes": ["The remaining notes are on the crystal's structure and ground state.", "Another structure of this formula, one from Alexandria in space group I4/mmm, lies 34 meV per atom below the crystal."]}, "run_times": {"this_property": ["Our DFT code, r²SCAN single point with Bader charges (6 atoms, 12×12×12 k-mesh, spin-polarised): 44 s on 4 vCPUs (AMD EPYC)."]}}